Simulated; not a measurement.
{"formula": "KCeZnTe3", "space_group": "Cmcm", "property": "refractive index and optical absorption", "method": {"name": "r²SCAN+rVV10 by independent particles, moved to HSE06's gap, without excitons, local fields, phonons or spin–orbit coupling", "program": "dft", "known_error": "We have no test on magnets, and in our tests on 54 other crystals with direct gaps over 1.2 eV, it missed the refractive index measured below the gap by 3% on average."}, "notes": ["Spin–orbit coupling, which is left out, splits a partly filled f shell, and may change the gap and this spectrum markedly.", "The onsets share the error of HSE06's gap. We have no test on such magnets, and in our tests on 44 magnetic insulators of 3d metals HSE06 missed the measured gap by 0.7 eV on average.", "The remaining notes are on the crystal's structure and ground state.", "r²SCAN leaves the 4f electron of trivalent Ce at the Fermi level, which can make an insulator a metal. A partly filled 4f shell has several states in r²SCAN, and a calculation can end in one that is up to 0.1 eV per atom above the lowest.", "r²SCAN+rVV10 can choose the wrong magnetic order, or give one to a crystal that really has none."], "caution": "Some of these results are doubtful; see the notes after them.", "structure": {"cell": {"a": 4.48, "b": 15.273, "c": 11.999}, "sites": [["K", "4c", 0, 0.251, 0.25], ["Ce", "4a", 0, 0, 0], ["Zn", "4c", 0, 0.5383, 0.25], ["Te", "4c", 0, 0.9307, 0.25], ["Te", "8f", 0, 0.363, 0.5698]], "relaxed_in": "r²SCAN+rVV10", "starting_structure": "a calculated one from the Open Quantum Materials Database"}, "values": {"refractive_index_at_long_wavelengths": 2.4, "electronic_permittivity": 5.78, "refractive_index_at_589_nm": 2.56, "refractive_index_at_589_nm_by_polarisation": {"along a": 2.61, "along b": 2.46, "along c": 2.61}, "birefringence_at_long_wavelengths": 0.118, "birefringence_at_589_nm": 0.154, "abbe_number": null, "onset_of_direct_absorption_at_1_per_μm_eV": 2.99, "onset_above_band_gap_eV": 0.74, "onset_of_direct_absorption_at_10_per_μm_eV": 3.46, "direct_absorption_at_589_nm_per_μm": 0, "efficiency_of_an_ideal_solar_cell_0.5_μm_thick_by_direct_absorption_percent": 5.0}, "ground_state": {"method": "r²SCAN+rVV10", "program": "dft", "energy_above_hull_meV_per_atom": 20, "magnetic_order": "antiferromagnetic", "kind_of_order_is_decided_in_this_method": false}, "notes_on_the_results": {"notes": ["Every transition is moved up by 1.26 eV, which makes the least direct gap 2.31 eV, as in HSE06. The band gap in HSE06 is 2.25 eV, and without phonons nothing is absorbed between the two.", "The transition across r²SCAN+rVV10's least direct gap is forbidden or nearly so: its Kane energy 2|p|²/m is under 0.01 eV. The first transition at that point whose mean Kane energy is 1 eV or more lies 2.31 eV higher.", "Direct absorption that is under 1 per μm, but can still matter in a thick piece, begins at the least direct gap of 2.31 eV.", "Some polarisation reaches 1 per μm at 2.97 eV, and at 3.32 eV all of them do, a spread of 0.35 eV. By axis, it is first reached at 2.97 eV along a, 3.32 eV along b and 3.32 eV along c. In between, the strongest absorption falls back to 0.98 per μm, at 3.09 eV.", "Up to 9 eV, the mean ε₂, smoothed by 0.1 eV, has peaks of 10 at 4.9 eV and 8.9 at 6.5 eV.", "The mean index rises by 0.1346 from 656 to 486 nm, for an Abbe number of 11.6, which doesn't count, since the crystal absorbs at or near those wavelengths.", "Sunlight (AM1.5G) offers 9.8 mA/cm² above the band gap of 2.25 eV, of which a film 500 nm thick on a mirror, with no reflection at its front, absorbs 2.8 by direct transitions. With only the radiative loss of a perfect absorber with that gap, a film's efficiency would be 5.0%. That is as uncertain as the absorption near the edge.", "The shift exceeds the gap that it corrects, so the strength of the absorption near the edge is uncertain. Where that absorption is strong, the index is uncertain too, even at long wavelengths. In a magnet one shift for all transitions is crude, and those within an ion's own shell, which colour many such crystals, are missing. If p, d or f levels of Te form a band edge, spin–orbit coupling mixes them, which can brighten a weak or forbidden transition, though not one that parity forbids, and can shrink the spread between polarisations. r²SCAN+rVV10 misplaces the f levels of Ce, so the transitions from or to them are unreliable.", "The remaining notes are on the crystal's structure and ground state.", "The magnetic order is undecided, since the states that were compared may fill their orbitals differently.", "Beside the open 4f shell of trivalent Ce, the gap in r²SCAN+rVV10 usually opens at the 4f levels, and one of this size was typically a third of HSE06's in our tests."]}, "run_times": {"this_property": ["HSE06 single point with band energies (24 atoms, 12 k-points, bands at 6 k-points, spin-polarised): 24 min on 32 vCPUs (Intel Xeon).", "r²SCAN+rVV10 single point with independent-particle optics, 2 runs (24 atoms, 48 k-points, spin-polarised): 9.7 min (1 k-point for the optics, 88 empty bands) and 58 min (188 empty bands, k·p interpolation between the k-points) on 16 vCPUs (Intel Xeon).", "r²SCAN+rVV10 single point with independent-particle optics, with its SCF unconverged (24 atoms, 48 k-points, 1 k-point for the optics, 88 empty bands, spin-polarised): 12 min on 16 vCPUs (Intel Xeon).", "Together these used 34 vCPU-hours."]}}